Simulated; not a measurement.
{"formula": "Cs2BeGeO4", "space_group": "Fddd", "property": "spin–orbit splittings at the band edges", "method": {"name": "r²SCAN with spin–orbit coupling", "program": "dft", "known_error": "In our tests on 11 semiconductors with no atom heavier than tellurium, r²SCAN's split-off energies were typically 5% under the measured ones (in Carrier and Wei, arXiv:cond-mat/0403409), while its gaps are usually too narrow, and its spin splittings have had only one test against measurement (Sakano et al., arXiv:1205.3005)."}, "notes": ["The bands, and so the gap, were made self-consistent with spin–orbit coupling, with no atom moved.", "The crystal has an inversion, which with time reversal keeps every level twofold, so no band's spins are split.", "The remaining notes are on the crystal's structure and ground state.", "The gap in r²SCAN is typically 20 to 30% too narrow, by our tests."], "structure": {"origin_choice": 2, "cell": {"a": 4.661, "b": 12.067, "c": 21.943}, "sites": [["Cs", "16g", 0.125, 0.125, 0.4515], ["Be", "8a", 0.125, 0.125, 0.125], ["Ge", "8b", 0.125, 0.125, 0.625], ["O", "32h", 0.112, 0.2997, 0.3348]], "relaxed_in": "r²SCAN", "starting_structure": "a calculated one from the Alexandria database"}, "values": {"r²SCAN_gap_without_the_coupling_eV": 4.58, "r²SCAN_gap_with_the_coupling_eV": 4.58, "valence_top_at": "Γ", "conduction_bottom_at": "Γ", "valence_spin_splitting_meV": 0, "valence_spin_splitting_coefficient_α_eV_Å": 0, "conduction_spin_splitting_meV": 0, "conduction_spin_splitting_coefficient_α_eV_Å": 0}, "ground_state": {"method": "r²SCAN", "program": "dft", "energy_above_hull_meV_per_atom": 69, "magnetic_order": "none"}, "notes_on_the_results": {"notes": ["Without the coupling, neither edge is a threefold level that lies clear of the other bands, so no split-off energy is given."]}, "run_times": {"this_property": ["r²SCAN+SOC single point with band energies (16 atoms, 40 k-points, with a search for the band edges over many further k-points): 11 s on 16 vCPUs (AMD EPYC)."]}}